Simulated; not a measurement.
{"formula": "Zr2Rh3Si4", "space_group": "Cmce", "property": "Bader charges", "method": {"name": "r²SCAN, with Bader's analysis of the density", "program": "our DFT code", "known_error": "In our tests on over 100 crystals, our DFT code's and VASP's mean charges of an element differed by 0.01 e in the median, and by about 0.3 e at most, in perchlorates, where our DFT code's match a calculation with all the electrons."}, "notes": ["Sites are numbered by element in the order of the structure's list, and are given only where an element's atoms differ by 0.05 e or more.", "A Bader charge is not an oxidation state: in a salt it's usually smaller, and in an alloy it also counts how the atoms share the space.", "Our own script averages the atoms' charges, and gives any maximum of the density on a bond between two like atoms of a non-metal or metalloid to those atoms.", "Electrons between the atoms, as in an electride, count as an atom's unless the density has a maximum there."], "values": {"mean_charges_e": {"Zr": 1.58, "Rh": -1.25, "Si": 0.14}, "charges_of_unlike_sites_e": {"Rh1": -1.51, "Rh2": -1.12, "Si1": -0.03, "Si2": 0.32}, "mean_basin_volumes_Å3": {"Zr": 13.7, "Rh": 18.1, "Si": 13.3}}, "structure": {"cell": {"a": 5.448, "b": 14.267, "c": 6.937}, "sites": [["Zr", "8f", 0, 0.0998, 0.401], ["Rh", "4a", 0, 0, 0], ["Rh", "8e", 0.25, 0.2691, 0.25], ["Si", "8e", 0.25, 0.4373, 0.25], ["Si", "8f", 0, 0.178, 0.0249]], "relaxed_in": "r²SCAN", "starting_structure": "a calculated one from the Open Quantum Materials Database"}, "ground_state": {"method": "r²SCAN", "program": "our DFT code", "energy_above_hull_meV_per_atom": 0, "magnetic_order": "none"}, "run_times": {"this_property": ["Our DFT code, r²SCAN single point with Bader charges (18 atoms, 320 k-points): 20 s on 16 vCPUs (AMD EPYC)."]}}